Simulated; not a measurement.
{"formula": "Mg2ZnCl6", "space_group": "P-31m", "property": "spin–orbit splittings at the band edges", "method": {"name": "r²SCAN with spin–orbit coupling", "program": "dft", "known_error": "In our tests on 11 semiconductors with no atom heavier than tellurium, r²SCAN's split-off energies were typically 5% under the measured ones (in Carrier and Wei, arXiv:cond-mat/0403409), while its gaps are usually too narrow, and its spin splittings have had only one test against measurement (Sakano et al., arXiv:1205.3005)."}, "notes": ["The bands, and so the gap, were made self-consistent with spin–orbit coupling, with no atom moved.", "The crystal has an inversion, which with time reversal keeps every level twofold, so no band's spins are split.", "The remaining notes are on the crystal's structure and ground state.", "The gap of a halide in r²SCAN+rVV10 is typically 25 to 35% too narrow, by our tests."], "structure": {"cell": {"a": 6.22, "c": 5.829}, "sites": [["Mg", "2c", "1/3", "2/3", 0], ["Zn", "1a", 0, 0, 0], ["Cl", "6k", 0.3293, 0, 0.2349]], "relaxed_in": "r²SCAN+rVV10", "starting_structure": "a calculated one from the Alexandria database"}, "values": {"r²SCAN_gap_without_the_coupling_eV": 5.42, "r²SCAN_gap_with_the_coupling_eV": 5.42, "valence_top_at": "M", "conduction_bottom_at": "Γ", "valence_spin_splitting_meV": 0, "valence_spin_splitting_coefficient_α_eV_Å": 0, "conduction_spin_splitting_meV": 0, "conduction_spin_splitting_coefficient_α_eV_Å": 0}, "ground_state": {"method": "r²SCAN+rVV10", "program": "dft", "energy_above_hull_meV_per_atom": 9, "magnetic_order": "none"}, "notes_on_the_results": {"notes": ["Without the coupling, neither edge is a threefold level that lies clear of the other bands, so no split-off energy is given."]}, "run_times": {"this_property": ["r²SCAN single point, 2 runs (9 atoms): 6 s (4×4×4 k-mesh) and 9 s (252 k-points) on 4 vCPUs (AMD EPYC).", "r²SCAN single point with band energies, 2 runs (9 atoms, 4×4×4 k-mesh): 7 s (bands at 22 k-points) and 9 s (bands at 62 k-points) on 4 vCPUs (AMD EPYC).", "r²SCAN+SOC single point with band energies (9 atoms, 4×4×4 k-mesh, with a search for the band edges over many further k-points): 8 s on 16 vCPUs (Intel Xeon).", "Together these used 4.2 vCPU-minutes."]}}